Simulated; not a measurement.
{"formula": "Rh2InAs", "space_group": "P2_1/c", "property": "Bader charges", "method": {"name": "r²SCAN, with Bader's analysis of the density", "program": "our DFT code", "known_error": "In our tests on over 100 crystals, our DFT code's and VASP's mean charges of an element differed by 0.01 e in the median, and by about 0.3 e at most, in perchlorates, where our DFT code's match a calculation with all the electrons."}, "notes": ["Sites are numbered by element in the order of the structure's list, and are given only where an element's atoms differ by 0.05 e or more.", "A Bader charge is not an oxidation state: in a salt it's usually smaller, and in an alloy it also counts how the atoms share the space.", "Our own script averages the atoms' charges, and gives any maximum of the density on a bond between two like atoms of a non-metal or metalloid to those atoms.", "Electrons between the atoms, as in an electride, count as an atom's unless the density has a maximum there."], "structure": {"cell": {"a": 7.448, "b": 6.366, "c": 5.729, "beta": 89.91}, "sites": [["Rh", "4e", 0.0887, 0.212, 0.4895], ["Rh", "4e", 0.3213, 0.7165, 0.0095], ["In", "4e", 0.3887, 0.1088, 0.2142], ["As", "4e", 0.1246, 0.5566, 0.2969]], "relaxed_in": "r²SCAN", "starting_structure": "a calculated one from the Alexandria database"}, "values": {"mean_charges_e": {"Rh": -0.38, "In": 0.64, "As": 0.12}, "charges_of_unlike_sites_e": {"Rh1": -0.27, "Rh2": -0.48}, "mean_basin_volumes_Å3": {"Rh": 17.4, "In": 17.9, "As": 15.2}}, "ground_state": {"method": "r²SCAN", "program": "our DFT code", "energy_above_hull_meV_per_atom": 0, "magnetic_order": "none"}, "run_times": {"this_property": ["Our DFT code, r²SCAN single point with Bader charges (16 atoms, 336 k-points): 54 s on 16 vCPUs (Intel Xeon)."]}}